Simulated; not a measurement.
{"formula": "Nb3Mo2Rh", "space_group": "Cmmm", "property": "relaxed structure and formation energy", "method": {"name": "r²SCAN", "program": "dft", "known_error": "On alloys and other crystals with few anions or none in our tests, it missed measured formation enthalpies by 0.05 eV per atom and volumes by 1.5% on average. Its competing phases and elements may have used any of our builds. Put on one zero, their energies agreed within 0.13 meV per atom in nine of ten, but about one magnetic run in fifty ended in another state."}, "notes": ["A learned potential took the relaxation's first steps, and DFT finished it. No distortion of lower symmetry was looked for, except any that an order of spins or orbitals brings, so the crystal may be unstable against one.", "The hull is built from a list of measured and predicted phases of these elements, in the same method. Most of those were relaxed by a learned potential and then loosely by DFT, which in a few left the potential's cell as it was.", "In our tests the cohesive energies of 22 transition metals missed by 0.4 eV per atom on average, and a compound carries its elements' errors in proportion.", "The states at the Fermi level are averaged over about 0.1 eV.", "A label such as Nb1 counts that element's sites, in the structure's order.", "The formation energy is relative to bcc Nb, bcc Mo and fcc Rh.", "Our list of phases has no other structure of this formula, so none was compared."], "structure": {"cell": {"a": 4.535, "b": 13.615, "c": 6.386}, "sites": [["Nb", "4k", 0, 0, 0.2472], ["Nb", "8n", 0, 0.3349, 0.2445], ["Mo", "2b", 0.5, 0, 0], ["Mo", "2c", 0.5, 0, 0.5], ["Mo", "4i", 0, 0.1674, 0], ["Rh", "4j", 0, 0.1676, 0.5]], "relaxed_in": "r²SCAN", "before_relaxation": {"source": "a guess, made by putting other elements into another crystal's structure, and relaxing or resizing it with learned potentials", "space_group": "Cmmm", "cell": {"a": 4.531, "b": 13.594, "c": 6.408}, "sites": [["Nb", "4k", 0, 0, 0.248], ["Nb", "8n", 0, 0.3351, 0.2455], ["Mo", "2b", 0.5, 0, 0], ["Mo", "2c", 0.5, 0, 0.5], ["Mo", "4i", 0, 0.1674, 0], ["Rh", "4j", 0, 0.1687, 0.5]]}}, "values": {"formation_energy_eV_per_atom": -0.24, "energy_above_hull_meV_per_atom": 12, "cohesive_energy_eV_per_atom": 6.24, "band_gap_eV": 0.0, "states_at_fermi_level_per_eV_per_atom": 0.54, "unenhanced_sommerfeld_coefficient_mJ_per_K2_per_mol_of_atoms": 1.28, "density_g_per_cm3": 9.66, "volume_Å3_per_atom": 16.43, "magnetic_order": "none", "dimensions_of_bonding": 3, "is_polar": false, "nearest_neighbours_Å": {"Nb–Mo": 2.74, "Nb–Rh": 2.79}, "neighbours": {"Nb1": "6 Mo (2 at 2.76, 2 at 2.77 and 2 at 2.78 Å), 2 Rh at 2.80 Å and 6 Nb (1 at 3.16, 4 at 3.19 and 1 at 3.23 Å)", "Nb2": "5 Mo at 2.74 to 2.78 Å, 3 Rh (2 at 2.79 and 1 at 2.80 Å) and 6 Nb at 3.12 to 3.26 Å", "Mo1": "8 Nb (4 at 2.74 and 4 at 2.76 Å) and 6 Mo (2 at 3.19 and 4 at 3.21 Å)", "Mo2": "8 Nb at 2.78 Å, 2 Mo at 3.19 Å and 4 Rh at 3.22 Å", "Mo3": "8 Nb (4 at 2.75, 2 at 2.76 and 2 at 2.77 Å), 2 Rh at 3.19 Å and 4 Mo (2 at 3.19 and 2 at 3.21 Å)", "Rh": "8 Nb (4 at 2.79 and 4 at 2.80 Å), 2 Rh at 3.19 Å and 4 Mo (2 at 3.19 and 2 at 3.22 Å)"}, "lowest_mixture_of_other_formulas": [{"formula": "Nb6Mo5Rh", "space_group": "Immm", "share_of_atoms": 0.8, "formation_energy_eV_per_atom": -0.202, "structure_is_from": "Alexandria"}, {"formula": "Nb2Rh", "space_group": "P4_2/mnm", "share_of_atoms": 0.12, "formation_energy_eV_per_atom": -0.365, "structure_is_from": "Alexandria"}, {"formula": "NbRh3", "space_group": "P6_3/mmc", "share_of_atoms": 0.08, "formation_energy_eV_per_atom": -0.582, "structure_is_from": "the Materials Project"}], "energy_above_that_mixture_meV_per_atom": 12}, "notes_on_the_results": {"notes": ["The relaxed crystal is itself among the listed phases, one built by analogy with a form of Nb₃Mo₂Ru.", "No lower state came from starting with parallel or opposed spins."]}, "run_times": {"relaxation_and_ground_state": ["The learned potential PET-MAD, first guess at the structure, which DFT may not use (12 atoms): 15 s on 4 vCPUs (AMD EPYC).", "r²SCAN single point, 8 runs (12 atoms): from 11 s (160 k-points, light settings) to 31 s (160 k-points, spin-polarised, light settings) on 4 vCPUs (AMD EPYC), summing to 2.7 min.", "r²SCAN single point, 4 runs (24 atoms, spin-polarised, light settings): from 11 s (80 k-points) to 28 s (96 k-points) on 16 vCPUs (AMD EPYC), summing to 71 s.", "r²SCAN relaxation, 2 runs (12 atoms): 14 s (192 k-points, 5 steps) and 16 s (432 k-points, 4 steps) on 16 vCPUs (AMD EPYC).", "r²SCAN single point with band energies (12 atoms, 216 k-points, bands at 214 k-points): 13 s on 16 vCPUs (AMD EPYC).", "Together these used 42 vCPU-minutes."]}}